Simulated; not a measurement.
{"formula": "Rb3Co2Cl8", "space_group": "R-3m", "property": "electric field gradients and quadrupole couplings", "method": {"name": "r²SCAN+U+rVV10 (U = 2.3 eV on Co)", "program": "dft", "known_error": "In our tests on 74 crystals, none a known magnet or with a U, 83 quadrupole couplings lay typically 10% from the measured ones, but small ones can be far off, and in four salts with nearly degenerate d orbitals Fe's Mössbauer splittings were mostly 1.6 to 3 times too large."}, "notes": ["The gradients are for atoms at rest. Vzz is the tensor's principal value of largest size. A coupling is the size of eQVzz/h, for the isotope's tabulated quadrupole moment Q (Stone, IAEA, INDC(NDS)-0833, 2021). A site's number counts its element's sites in the structure's order.", "The remaining notes are on the crystal's structure and ground state.", "r²SCAN+U+rVV10 can choose the wrong magnetic order, or give one to a crystal that really has none."], "caution": "Some of these results are doubtful; see the notes after them.", "values": {"sites": {"Rb1": {"Vzz_1e21_V_per_m2": -3.89, "asymmetry": 0.08, "isotope": "87Rb", "quadrupole_coupling_size_MHz": 12.5, "highest_NQR_line_MHz": 6.28}, "Rb2": {"Vzz_1e21_V_per_m2": -1.6, "asymmetry": 0.35, "isotope": "87Rb", "quadrupole_coupling_size_MHz": 5.18, "highest_NQR_line_MHz": 2.64}, "Co": {"Vzz_1e21_V_per_m2": -7.77, "asymmetry": 0.18, "isotope": "59Co", "quadrupole_coupling_size_MHz": 78.9, "highest_NQR_line_MHz": 16.9}, "Cl1": {"Vzz_1e21_V_per_m2": 8.74, "asymmetry": 0.45, "Vzz_axis": "along c (towards a neighbouring Co)", "isotope": "35Cl", "quadrupole_coupling_size_MHz": 17.3, "highest_NQR_line_MHz": 8.92}, "Cl2": {"Vzz_1e21_V_per_m2": 8.14, "asymmetry": 0.55, "Vzz_axis": "towards a neighbouring Co", "isotope": "35Cl", "quadrupole_coupling_size_MHz": 16.1, "highest_NQR_line_MHz": 8.44}}}, "structure": {"cell": {"a": 7.008, "c": 26.606}, "sites": [["Rb", "3a", 0, 0, 0], ["Rb", "6c", 0, 0, 0.2062], ["Co", "6c", 0, 0, 0.4082], ["Cl", "6c", 0, 0, 0.3249], ["Cl", "18h", 0.1627, 0.8373, 0.1043]], "relaxed_in": "r²SCAN+U+rVV10 (U = 2.3 eV on Co)", "starting_structure": "a calculated one from the Alexandria database"}, "ground_state": {"method": "r²SCAN+U+rVV10", "program": "dft", "energy_above_hull_meV_per_atom": 46, "magnetic_order": "antiferromagnetic", "kind_of_order_is_decided_in_this_method": false}, "notes_on_the_results": {"notes": ["By Löwdin's projections, Cl1's p orbital along the axis of Vzz holds 1.78 electrons, and the two across it 1.93 each on average; Cl2's p orbital along the axis of Vzz holds 1.78 electrons, and the two across it 1.93 each on average. These counts move charge from anions to cations, so they compare only between sites with like neighbours, and to about 0.03 electron. In our tests an imbalance of under 0.2 electron followed the gradient poorly.", "At Rb1, Rb2 and Co, a coarser mesh of k-points may change the gradient by up to a quarter, or by 0.04 × 10²¹ V/m² where it is small.", "The gradients are those of the magnetic state, whose order, uneven filling of the orbitals or slight distortion can give a site a gradient or an asymmetry that the structure's symmetry forbids. Where it makes a site's atoms differ, the largest is given. Vzz runs from +7.73 to +8.14 at Cl2. An NQR line leaves out the hyperfine field of that order, which would split it.", "The remaining notes are on the crystal's structure and ground state.", "The magnetic order is undecided, since the lowest states are too close to rank with confidence.", "In its magnetic order, a distortion strains the crystal by up to 0.7% and shifts atoms by up to 0.04 Å, which is averaged out in the structure that is given.", "The electrons with a U may settle in several states, and this is the lowest that a search found in this cell.", "The crystal comes out as a metal with its U, which suits insulators: a U favours moments, and an order of charges or orbitals that would open a gap can be missed."]}, "run_times": {"this_property": ["r²SCAN+U+rVV10 single point with electric field gradients, 2 runs (26 atoms, spin-polarised): 51 s (72 k-points) and 4.3 min (144 k-points) on 16 vCPUs.", "r²SCAN+U+rVV10 single point (26 atoms, 120 k-points, spin-polarised): 1.8 min on 16 vCPUs (AMD EPYC).", "Together these used 1.9 vCPU-hours."]}}